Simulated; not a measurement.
{"formula": "Sr2NiTeO6", "space_group": "Fm-3m", "property": "surface energy and band edges", "of": {"face": "(1 1 0)", "termination": "2 O, with Sr2NiTeO2 at 1.35 Å beneath it as cut"}, "method": {"name": "r²SCAN+U (U = 2.4 eV on Ni) on a slab, with HSE06 for the band edges that are marked so", "program": "dft", "known_error": "Magnets with a gap are untested, and on ten faces of other crystals ionisation energies were on average 0.8 eV too low in r²SCAN and 0.4 eV off in HSE06, and up to 1.7 and 1.1 too low. No slab in those tests had a U."}, "notes": ["The slab was started in the crystal's magnetic order, and no other was tried at the face.", "The band edges are the crystal's own, and leave out the face's states in the gap.", "The moments are sizes, for each element's outermost atoms, however deep those lie. Each is within a sphere whose radius is about 0.4 of its atom's shortest bond, so a change in that bond at the face changes the value by that alone.", "The cut parts a slightly buckled plane of atoms, and a face that ends in the whole plane can have very different values.", "The cut breaks 27.1 Sr–O (2.80 Å) and 9.0 Ni–O (2.05 Å) bonds per nm², for the two new faces together.", "With a U, the d or f electrons at a face may have several states, and no other was sought.", "The slab is bare and stoichiometric. A learned potential (PET-OMat) chose its cut and starting positions, from which r²SCAN+U relaxed it, with its middle held. A reconstruction may have been missed.", "The values leave out spin–orbit coupling.", "The remaining notes are on the crystal's structure and ground state.", "In our tests on oxides of divalent Mn or Ni, the gap in r²SCAN with a U was mostly too narrow, by up to 1.8 eV.", "r²SCAN+U can choose the wrong magnetic order, or give one to a crystal that really has none."], "caution": "Some of these results are doubtful; see the notes after them.", "structure": {"cell": {"a": 7.917}, "sites": [["Sr", "8c", 0.25, 0.25, 0.25], ["Ni", "4a", 0, 0, 0], ["Te", "4b", 0.5, 0.5, 0.5], ["O", "24e", 0.2583, 0, 0]], "relaxed_in": "r²SCAN+U (U = 2.4 eV on Ni)", "starting_structure": "a calculated one from the Materials Project", "slab": {"atoms": 60, "thickness_A": 16.8, "surface_cell": {"a": 5.6, "b": 7.91, "gamma": 90.0}}}, "values": {"surface_energy_J_per_m2": 1.3, "ionisation_energy_eV": 6.84, "electron_affinity_eV": 4.09, "ionisation_energy_hse06_eV": 7.37, "electron_affinity_hse06_eV": 3.77, "gap_at_face_eV": 2.31, "filled_surface_states_above_valence_top_eV": 0.44, "tensile_surface_stress_averaged_over_directions_N_per_m": -0.3, "outer_atoms_move_out_from_slab_middle_A": {"O": -0.15}, "moment_within_spheres_of_topmost_atoms_μB": {"Ni": 1.6}, "their_moment_within_spheres_in_the_crystal_μB": {"Ni": 1.7}}, "ground_state": {"method": "r²SCAN+U", "program": "dft", "energy_above_hull_meV_per_atom": 10, "magnetic_order": "antiferromagnetic"}, "notes_on_the_results": {"notes": ["Relaxed in a learned potential, the crystal itself gains a little by distorting, which may have lowered this surface energy by up to 0.10 J/m².", "The remaining notes are on the crystal's structure and ground state.", "The crystal lies 10 meV per atom above another structure of this formula, one from the Materials Project in space group C2/m."]}, "run_times": {"this_property": ["The learned potential PET-OMat, first guess at the structure, which DFT may not use (20 atoms): 9 s on 4 vCPUs (AMD EPYC).", "The learned potential PET-OMat, screening and relaxations of candidate slabs, 4 runs: from 69 s (at most 96 atoms, 1 face) to 5.7 min (at most 96 atoms, 6 faces) on 16 vCPUs, summing to 14 min.", "r²SCAN+U relaxation in a fixed cell, 8 runs (spin-polarised, cell with vacuum): from 35 s (40 atoms, 9 k-points, 5 steps) to 4.5 min (100 atoms, 6 k-points, 7 steps) on 16 vCPUs, summing to 13 min.", "r²SCAN+U single point, 11 runs (spin-polarised, cell with vacuum): from 25 s (40 atoms, 25 k-points) to 4.4 min (100 atoms, 12 k-points) on 16 vCPUs (Intel Xeon), summing to 14 min.", "r²SCAN+U single point, 6 runs (spin-polarised): from 21 s (20 atoms, 5×5×5 k-mesh) to 80 s (40 atoms, 6 k-points, cell with vacuum) on 4 vCPUs (Intel Xeon), summing to 4.4 min.", "r²SCAN+U single point with band energies, 4 runs (spin-polarised, cell with vacuum): from 79 s (60 atoms, 12 k-points, bands at 22 k-points) to 9.8 min (100 atoms, 12 k-points, bands at 18 k-points) on 16 vCPUs (Intel Xeon), summing to 15 min.", "r²SCAN+U single point with band energies (20 atoms, 32 k-points, bands at 1 k-point, spin-polarised): 17 s on 4 vCPUs (Intel Xeon).", "HSE06 single point with band energies (20 atoms, 32 k-points, bands at 1 k-point, spin-polarised): 36 s on 16 vCPUs (AMD EPYC).", "HSE06 single point, 4 runs (spin-polarised, cell with vacuum): from 3.0 min to 4.7 min (both of those: 40 atoms, 9 k-points) on 16 vCPUs (Intel Xeon), summing to 15 min.", "Together these used 19 vCPU-hours.", "These runs were for 4 cuts of its faces together."]}}